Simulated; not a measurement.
{"formula": "ZnNpF6·3H2O", "space_group": "C2/c", "property": "relaxed structure and formation energy", "method": {"name": "r²SCAN", "program": "dft", "known_error": "On compounds of Pa to Cm in our tests, with or without rVV10, it missed over 50 measured formation enthalpies by 0.07 to 0.08 eV per atom and 147 volumes by 2.2% on average."}, "notes": ["The values with spin–orbit coupling rest on a further run, with no atom moved and the spins started along c. All the others leave it out. With Pa to Cm we haven't tested the coupling's effect on the formation energy against measurement, and it can differ much between functionals and between programs.", "The hull is built from a list of measured and predicted phases of these elements, in the same method. Most of those were relaxed by a learned potential and then loosely by DFT, which in a few left the potential's cell as it was.", "In our tests the cohesive energies of Th to Cm missed by up to 1 eV per atom.", "The formation energy leaves out zero-point energy, which matters with so much hydrogen.", "A label such as O1 counts that element's sites, in the structure's order.", "Our list of phases has no other structure of this formula, so none was compared.", "A partly filled 5f shell has several states in r²SCAN, and a calculation can end in one that is up to 0.1 eV per atom above the lowest, with another gap and another ranking of the magnetic orders.", "The moments on neptunium are the spins alone, without the orbital moment, which opposes the spin and is usually as large or larger. The real moments on neptunium, and their order, may be quite different, or they may vanish.", "Neptunium has no stable isotope, so this crystal is radioactive.", "r²SCAN can choose the wrong magnetic order, or give one to a crystal that really has none."], "values": {"formation_energy_eV_per_atom": -2.2, "energy_above_hull_meV_per_atom": 0, "cohesive_energy_eV_per_atom": 4.18, "band_gap_eV": 1.54, "gap_is_direct": true, "least_direct_gap_eV": 1.54, "density_g_per_cm3": 4.72, "volume_Å3_per_atom": 9.73, "magnetic_order": "antiferromagnetic", "kind_of_order_is_decided_in_this_method": true, "net_moment_μB_per_formula_unit": 0.0, "formation_energy_with_spin_orbit_eV_per_atom": -2.201, "band_gap_with_spin_orbit_eV": 1.48, "dimensions_of_bonding": 3, "is_polar": false, "nearest_neighbours_Å": {"O–H": 0.97, "H–F": 1.68, "Zn–F": 2.0, "Np–F": 2.23}, "neighbours": {"Zn": "4 F (2 at 2.00 and 2 at 2.02 Å) and 2 O at 2.12 Å [ZnF₄O₂ octahedron, angles 85 to 95°]", "Np": "8 F at 2.23 to 2.35 Å and 1 O at 2.51 Å [NpF₈O tricapped trigonal prism]", "O1": "2 H at 0.97 Å (112° apart) and 1 Np at 2.51 Å", "O2": "2 H at 0.97 and 0.98 Å (106° apart) and 1 Zn at 2.12 Å", "H1": "1 O at 0.97 Å, facing 1 O at 1.88 Å (O–H···O 159°)", "H2": "1 O at 0.97 Å, facing 1 F at 1.95 Å (O–H···F 144°)", "H3": "1 O at 0.98 Å, facing 1 F at 1.68 Å (O–H···F 166°)", "F1": "1 H at 1.95 Å (bonded to another atom) and 2 Np at 2.33 and 2.35 Å (Np–F–Np 115°)", "F2": "1 Zn at 2.00 Å and 1 Np at 2.23 Å", "F3": "1 H at 1.68 Å (bonded to another atom), 1 Zn at 2.02 Å and 1 Np at 2.30 Å"}, "shortest_distances_of_other_pairs_Å": {"Np–Np": 3.95, "Zn–Np": 4.0}, "lowest_mixture_of_other_formulas": [{"formula": "ZnF2·4H2O", "space_group": "Pca2_1", "share_of_atoms": 0.662, "formation_energy_eV_per_atom": -1.364, "structure_is_from": "the Materials Project"}, {"formula": "NpF4", "space_group": "C2/c", "share_of_atoms": 0.294, "formation_energy_eV_per_atom": -4.0, "structure_is_from": "OQMD"}, {"formula": "ZnF2", "space_group": "P4_2/mnm", "share_of_atoms": 0.044, "formation_energy_eV_per_atom": -2.591, "structure_is_from": "the Materials Project"}], "energy_above_that_mixture_meV_per_atom": -7}, "structure": {"cell": {"a": 12.108, "b": 6.928, "c": 7.891, "beta": 91.93}, "sites": [["Zn", "4c", 0.25, 0.25, 0], ["Np", "4e", 0, 0.0138, 0.25], ["O", "4e", 0, 0.3755, 0.25], ["O", "8f", 0.1802, 0.4826, 0.5713], ["H", "8f", 0.057, 0.4543, 0.2001], ["H", "8f", 0.1458, 0.3822, 0.5015], ["H", "8f", 0.2305, 0.4167, 0.6524], ["F", "8f", 0.0708, 0.1327, 0.5079], ["F", "8f", 0.1203, 0.2109, 0.8405], ["F", "8f", 0.171, 0.1432, 0.2017]], "relaxed_in": "r²SCAN", "before_relaxation": {"source": "a calculated one from the Open Quantum Materials Database", "left_out_as_compressed": true, "compared_with": "the relaxed cell, which is over 3% larger"}}, "notes_on_the_results": {"notes": ["DFT reaches this structure both by itself and after a learned potential has taken the relaxation's first steps. No distortion of lower symmetry was looked for, except any that an order of spins or orbitals brings, so the crystal may be unstable against one.", "Through its 2 O and 4 F, Zn shares corners with 4 Np. Through its 1 O and 8 F, Np shares edges with 2 Np, and corners with 4 Zn.", "The formation energy is relative to hcp Zn, α-Np, O₂ molecules, H₂ molecules and F₂ molecules.", "The band gap is direct, at Γ. The valence bands are as high at the zone-boundary point k = (1, 0, 0), to within 0.01 eV. r²SCAN puts the filled 5f levels of neptunium too high and the empty ones too low, so the real gap may be much wider than r²SCAN's, as it was by 1.5 to 2 eV in our tests of three dioxides. Here k is in the reciprocal axes of the conventional cell."]}, "run_times": {"relaxation_and_ground_state": ["The learned potential PET-OMat, first guess at the structure, which DFT may not use (34 atoms): 16 s on 4 vCPUs (AMD EPYC).", "r²SCAN single point, 16 runs (spin-polarised): from 16 s (34 atoms, 36 k-points, light settings) to 87 s (34 atoms, 135 k-points) on 16 vCPUs (AMD EPYC), summing to 10 min.", "r²SCAN single point (34 atoms, 36 k-points, light settings): 29 s on 4 vCPUs (Intel Xeon).", "r²SCAN relaxation, 2 runs (34 atoms, spin-polarised): 78 s (18 k-points, 7 steps) and 2.4 min (36 k-points, 10 steps) on 16 vCPUs.", "r²SCAN single point with band energies, 3 runs (34 atoms, spin-polarised): from 32 s (18 k-points, bands at 11 k-points) to 2.5 min (135 k-points, bands at 75 k-points) on 16 vCPUs (AMD EPYC), summing to 4.6 min.", "r²SCAN+SOC single point with band energies (34 atoms, 18 k-points, bands at 11 k-points): 1.8 min on 16 vCPUs (AMD EPYC).", "Together these used 5.5 vCPU-hours."]}}